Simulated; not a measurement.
{"formula": "La4Au3In", "space_group": "Pmm2", "property": "magnetic ground state among collinear orders", "method": {"name": "r²SCAN", "program": "dft", "known_error": "On metals with no moment on V to Ni or in an f shell in our tests, it told rightly whether a magnet has a net moment or is an antiferromagnet in 4 of 7, gave moments to 7 of 18 that have no magnetic order, and made weak magnets' moments several times too large. Its competing phases and elements may have used any of our builds. Put on one zero, their energies agreed within 0.13 meV per atom in nine of ten, but about one magnetic run in fifty ended in another state."}, "notes": ["The moments are spins alone, and a site's is that within a sphere whose radius is about 0.4 of its atom's shortest bond.", "A label such as La1 counts that element's sites, in the structure's order.", "The values with spin–orbit coupling rest on a further run, with no atom moved and the spins started along c. All the others leave it out.", "The polarisation is averaged over about 0.1 eV."], "caution": "Some of these results are doubtful; see the notes after them.", "structure": {"cell": {"a": 4.072, "b": 4.841, "c": 11.734}, "sites": [["La", "1a", 0, 0, 0], ["La", "1b", 0, 0.5, 0.2917], ["La", "1c", 0.5, 0, 0.5122], ["La", "1d", 0.5, 0.5, 0.7733], ["Au", "1a", 0, 0, 0.7276], ["Au", "1b", 0, 0.5, 0.5604], ["Au", "1c", 0.5, 0, 0.2334], ["In", "1d", 0.5, 0.5, 0.0682]], "relaxed_in": "r²SCAN", "starting_structure": "a calculated one from the Alexandria database"}, "values": {"magnetic_order": "ferromagnetic", "kind_of_order_is_decided_in_this_method": false, "net_moment_μB_per_formula_unit": 0.35, "magnetisation_T": 0.018, "site_moments_μB": {"La1": 0.08}, "spin_polarisation_at_fermi_level_percent": 6, "with_spin_orbit": {"net_spin_moment_μB_per_formula_unit": 0.21}, "without_it_on_the_same_k_points": {"net_spin_moment_μB_per_formula_unit": 0.23}, "list_of_orders": [{"order": "parallel spins", "energy_meV_per_magnetic_atom": 0}, {"order": "no moments", "energy_meV_per_magnetic_atom": 4.9}]}, "ground_state": {"method": "r²SCAN", "program": "dft", "energy_above_hull_meV_per_atom": 49}, "notes_on_the_results": {"notes": ["By their coarse meshes of k-points, the list's energies can be several meV off.", "The magnetic order is undecided, since a rougher run with opposed spins, which are slight within the atomic spheres, ended near or below parallel spins and wasn't followed up. The values are for the lowest of the other states. DFT often gives a metal weak moments that the real one lacks, so this one's may not be real.", "No state is clearly lower than this one, of those found from seven collinear starts. The list's distances and energies, per magnetic atom, are from rougher runs with fewer k-points, on the structure relaxed from parallel spins. With the full k-points, and relaxed only where that promised a gain, the best other state lies 6.7 meV per magnetic atom higher. Most of the moment lies outside the spheres of the atoms that count as magnetic, so these energies aren't couplings between those atoms' spins. One rougher run, whose opposed spins are slight within the atomic spheres, ended 1.2 meV per magnetic atom below parallel spins, and isn't counted among the other states. So parallel spins may lead by less or not at all. The atoms that count as magnetic here are 1/4 of the La.", "Its states at the Fermi level have no value with spin–orbit coupling, since the ground state and the further runs with it and without it don't all have the same net moment, which may or may not be the coupling's doing."]}}